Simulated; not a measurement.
{"formula": "Zr3Co2Pd", "space_group": "P4/mmm", "property": "magnetocrystalline anisotropy and orbital moments", "method": {"name": "r²SCAN with spin–orbit coupling, in the projected form, by second variation, summed by tetrahedra", "program": "dft", "known_error": "On 20 ferromagnetic metals in our tests, given their measured structures and orders, it had the measured easy direction for 16 and the anisotropy constant within a factor of two for 10, but another order can reverse its sign. r²SCAN has no unique form for spins that can tilt. On 60 random magnets with small cells, in the DFT code but with smearing, older PAW data and coarser k-meshes, the spin–orbit part in its multicollinear form, which we trust less, differed from the projected form's by a median of 21%, and had the other sign for 6. In the projected form, second variation came within 10% of self-consistent runs for 56 of the 58 of those that had both."}, "notes": ["The anisotropy is for 0 K, and includes the dipolar energy. We haven't tested the orbital moments against measurements.", "An element's sites are numbered as they come in the structure.", "The remaining notes are on the crystal's structure and ground state.", "r²SCAN puts the magnetic metals Cr, Fe and Co too low in energy beside many of their compounds, so one that has been made can seem unstable, most of all where that element is among its competing phases.", "r²SCAN can give a metal moments that are too large, or that the real one lacks, and can choose the wrong order."], "caution": "Some of these results are doubtful; see the notes after them.", "structure": {"cell": {"a": 3.208, "c": 10.03}, "sites": [["Zr", "1a", 0, 0, 0], ["Zr", "2g", 0, 0, 0.321], ["Co", "2h", 0.5, 0.5, 0.1604], ["Pd", "1d", 0.5, 0.5, 0.5]], "relaxed_in": "r²SCAN", "starting_structure": "a calculated one from the Alexandria database"}, "values": {"anisotropy_constant_MJ_per_m3": -0.05, "anisotropy_energy_meV_per_magnetic_atom": -0.016, "easy_plane_at_right_angles_to": "c", "direction_is_clear_of_the_k_point_error": false, "orbital_moments_μB": {"spins along c": {"Zr2": -0.006, "Co": 0.056}, "spins along a": {"Zr2": -0.005, "Co": 0.057}}}, "ground_state": {"method": "r²SCAN", "program": "dft", "energy_above_hull_meV_per_atom": 32, "magnetic_order": "antiferromagnetic"}, "notes_on_the_results": {"notes": ["In the calculated order, spins are opposed in 1/5 of the Co–Co pairs at 3.21 Å and in half at 4.54 Å. The real crystal's pattern can be another.", "Spin–orbit coupling is added to the collinear state by second variation. In r²SCAN the spin moments within atomic spheres are Zr2 ±0.11, Co ±1.59 μB.", "The spins come out lying in the plane at right angles to c. Along c they cost 0.0161 meV per magnetic atom more, so K = −0.050 MJ/m³, to within about 0.059 from the k-points and how they are summed. K is too near its error, so which direction is easier isn't settled.", "In meV per magnetic atom, the energy along a less that along c is made of +0.0076 from spin–orbit coupling in second variation with smearing, −0.0045 from removing the smearing and −0.0192 from the dipolar fields between the atoms (without a sample's shape). Half the change in each element's spin–orbit energy is Zr +0.0617, Co −0.0439, Pd −0.0106. That splits what two elements cause together equally between them, and would add up to the first part if second order were exact. The shares leave out what removing the smearing adds, so they are at best a rough guide to which element causes the anisotropy.", "Orbital moments are means over a site's atoms, projected on orthogonalised (Löwdin) atomic orbitals, in second variation, and positive where parallel to the atom's spin.", "The elements' parts nearly cancel, so second variation may be far off a self-consistent result.", "The dipolar part is summed over the spin density of the run without spin–orbit coupling. It leaves out each atom's field on itself, taking an atom to be all the points that lie nearest to it. With touching spheres as the atoms, it would be −0.0188 meV per magnetic atom, in place of −0.0192.", "In its projected form, r²SCAN sees the spin density only along the direction that is being tested, so a tilt of the spins away from that direction has no exchange field.", "The finest k-mesh has 3,456 points. The directions' energies are summed on it by tetrahedra, which have no smearing but converge more slowly with the k-mesh. The density, the spin and orbital moments and the elements' shares have a Gaussian smearing of 0.1 eV. The PAW data and the cutoff, of 561 eV, are the defaults of the DFT code."]}, "run_times": {"this_property": ["r²SCAN single point (6 atoms, 432 k-points, spin-polarised): 54 s on 4 vCPUs (Intel Xeon).", "NumPy and SciPy, dipolar sum over the spin density: 5 s on 4 vCPUs (Intel Xeon).", "r²SCAN single point with force-theorem magnetic anisotropy, continued from the converged state (6 atoms, 432 k-points, 3,456-point k-mesh for the non-self-consistent bands, spin-polarised): 7.6 min on 4 vCPUs (Intel Xeon).", "Together these used 34 vCPU-minutes."]}}